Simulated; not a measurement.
{"formula": "ScZr2Cu3", "space_group": "Cmmm", "property": "magnetic ground state among collinear orders", "method": {"name": "r²SCAN", "program": "dft", "known_error": "On metals with no moment on V to Ni or in an f shell in our tests, it told rightly whether a magnet has a net moment or is an antiferromagnet in 4 of 7, gave moments to 7 of 18 that have no magnetic order, and made weak magnets' moments several times too large. Its competing phases and elements may have used any of our builds. Put on one zero, their energies agreed within 0.13 meV per atom in nine of ten, but about one magnetic run in fifty ended in another state."}, "notes": ["The moments are spins alone, and a site's is that within a sphere whose radius is about 0.4 of its atom's shortest bond.", "A label such as Zr1 counts that element's sites, in the structure's order.", "The polarisation is averaged over about 0.1 eV.", "r²SCAN can give a metal moments that are too large, or that the real one lacks, and can choose the wrong order."], "caution": "Some of these results are doubtful; see the notes after them.", "values": {"magnetic_order": "ferromagnetic", "kind_of_order_is_decided_in_this_method": false, "net_moment_μB_per_formula_unit": 1.55, "magnetisation_T": 0.18, "site_moments_μB": {"Sc": 0.06, "Zr1": 0.18, "Zr2": 0.55, "Zr3": 0.4, "Cu1": 0.06, "Cu2": 0.06}, "spin_polarisation_at_fermi_level_percent": 23, "list_of_orders": [{"order": "spins opposed in none of the Zr3–Zr3 pairs at 3.30 Å and all of the Zr2–Zr2 pairs at 6.54 Å (0.4 μB on only 3/4 of the Zr)", "energy_meV_per_magnetic_atom": -1.9}, {"order": "parallel spins", "energy_meV_per_magnetic_atom": 0}, {"order": "spins opposed in all of the Zr3–Zr3 pairs at 3.30 Å, none of the Zr1–Zr1 pairs at 4.59 Å and none of the Zr2–Zr2 pairs at 6.54 Å", "energy_meV_per_magnetic_atom": 10.5}]}, "structure": {"cell": {"a": 4.589, "b": 13.754, "c": 6.537}, "sites": [["Sc", "4i", 0, 0.332, 0], ["Zr", "2a", 0, 0, 0], ["Zr", "2d", 0, 0, 0.5], ["Zr", "4j", 0, 0.3361, 0.5], ["Cu", "4l", 0, 0.5, 0.2299], ["Cu", "8n", 0, 0.1689, 0.2441]], "relaxed_in": "r²SCAN", "starting_structure": "a calculated one from the Alexandria database"}, "ground_state": {"method": "r²SCAN", "program": "dft", "energy_above_hull_meV_per_atom": 42}, "notes_on_the_results": {"notes": ["By their coarse meshes of k-points, the list's energies can be several meV off.", "The magnetic order is undecided, since the lowest states are too close to rank with confidence. One of them has opposed spins and no net moment, and the values are for another.", "This is the lowest state found from 15 collinear starts. The list's distances and energies, per magnetic atom, are from rougher runs with fewer k-points, on the structure relaxed from parallel spins. With the full k-points, and relaxed only where that promised a gain, the best other state lies 0.1 meV per magnetic atom higher. The list leaves out further states, from +15.7 up. The atoms that count as magnetic here are 3/4 of the Zr."]}}